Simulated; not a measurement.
{"formula": "NaAlH4", "space_group": "I4_1/a", "property": "phonon spectrum", "method": {"name": "harmonic phonons by finite displacements in r²SCAN", "program": "The DFT code for the forces and phonopy 4.13 for the interpolation, with our own scripts for the force constants and sums", "known_error": "In our tests of r²SCAN on insulators without moments, the highest optical frequency at Γ, without any longitudinal shift, was typically 1.3% from the measured one (91 crystals) and the entropy at 298 K 1.2% (62), with nine in ten within about 6 and 4%, but one soft polar mode was 30% too low."}, "notes": ["The force constants are from frozen waves at 10 distinct wavevectors, on a superlattice that is at least 14 Å across.", "The LO–TO splitting is from Born charges and ε∞ found by perturbation theory with r²SCAN.", "The sums over the modes are given whether or not the crystal survives to each temperature, and leave out anharmonicity and thermal expansion.", "An instability between the calculated wavevectors could be missed, as could a weak one to a uniform strain.", "The Debye temperature is that of a Debye spectrum with the same mean frequency, and can lie far from the usual one, which rests on the sound waves.", "The dispersion's lines are in the reciprocal axes of the conventional cell, and run from Γ up to the wave that doubles the primitive cell. At ζ = 0 the longitudinal modes have their shift for that direction.", "Wavevectors q are in the reciprocal axes of the conventional cell.", "The remaining notes are on the crystal's structure and ground state.", "The gap in r²SCAN is typically 20 to 30% too narrow, by our tests."], "caution": "The crystal's structure or ground state is in some doubt; see the notes after the results.", "structure": {"origin_choice": 2, "cell": {"a": 4.957, "c": 11.052}, "sites": [["Na", "4a", 0, 0.25, 0.125], ["Al", "4b", 0, 0.25, 0.625], ["H", "16f", 0.1403, 0.013, 0.7055]], "relaxed_in": "r²SCAN", "starting_structure": "a measured one from the Crystallography Open Database"}, "values": {"has_imaginary_modes": false, "highest_frequency_cm-1": 1821, "optical_frequencies_at_gamma_cm-1": [127, 127, 130, 153, 170, 170, 198, 200, 200, 386, 386, 485, 542, 586, 589, 589, 731, 731, 778, 827, 855, 855, 877, 885, 909, 1689, 1720, 1720, 1726, 1726, 1752, 1810, 1814], "frequencies_at_zone_boundary_cm-1": {"q = (0, 0, 1)": [80, 80, 103, 103, 138, 138, 145, 145, 159, 159, 198, 198, 440, 440, 494, 494, 520, 520, 761, 761, 780, 780, 839, 839, 861, 861, 929, 929, 1710, 1710, 1739, 1739, 1759, 1759, 1813, 1813], "q = (1/2, 0, 1/2)": [98, 105, 116, 119, 121, 148, 157, 169, 170, 183, 186, 193, 420, 469, 476, 532, 539, 578, 646, 748, 751, 802, 834, 841, 866, 893, 902, 921, 1704, 1706, 1722, 1731, 1737, 1796, 1812, 1817], "q = (1/2, 1/2, 0)": [99, 99, 111, 111, 132, 132, 142, 142, 196, 196, 204, 204, 449, 449, 531, 531, 551, 551, 696, 696, 765, 765, 848, 848, 891, 891, 902, 902, 1703, 1703, 1737, 1737, 1755, 1755, 1820, 1820]}, "dispersion_cm-1": {"(ζ, 0, 0)": {"ζ = 0": [0, 0, 0, 127, 127, 130, 153, 170, 198, 200, 200, 213, 386, 423, 485, 542, 586, 589, 589, 731, 778, 827, 855, 855, 877, 878, 885, 909, 1689, 1720, 1726, 1726, 1752, 1795, 1810, 1814], "ζ = 1/2": [100, 106, 112, 117, 134, 140, 155, 162, 175, 186, 188, 190, 426, 481, 495, 513, 521, 562, 680, 723, 764, 800, 838, 844, 864, 888, 907, 919, 1703, 1706, 1723, 1730, 1739, 1796, 1812, 1817], "ζ = 1": [80, 80, 103, 103, 138, 138, 145, 145, 159, 159, 198, 198, 440, 440, 494, 494, 520, 520, 761, 761, 780, 780, 839, 839, 861, 861, 929, 929, 1710, 1710, 1739, 1739, 1759, 1759, 1813, 1813]}, "(ζ, ζ, 0)": {"ζ = 0": [0, 0, 0, 127, 127, 130, 153, 170, 198, 200, 200, 213, 386, 423, 485, 542, 586, 589, 589, 731, 778, 827, 855, 855, 877, 878, 885, 909, 1689, 1720, 1726, 1726, 1752, 1795, 1810, 1814], "ζ = 1/4": [71, 74, 117, 123, 128, 133, 150, 169, 184, 188, 194, 205, 402, 474, 504, 511, 543, 587, 646, 729, 761, 816, 831, 859, 880, 891, 892, 906, 1702, 1718, 1718, 1734, 1738, 1790, 1814, 1817], "ζ = 1/2": [99, 99, 111, 111, 132, 132, 142, 142, 196, 196, 204, 204, 449, 449, 531, 531, 551, 551, 696, 696, 765, 765, 848, 848, 891, 891, 902, 902, 1703, 1703, 1737, 1737, 1755, 1755, 1820, 1820]}, "(0, 0, ζ)": {"ζ = 0": [0, 0, 0, 127, 127, 130, 165, 170, 170, 198, 200, 200, 386, 386, 485, 542, 589, 589, 731, 731, 774, 778, 827, 855, 855, 877, 885, 958, 1720, 1720, 1726, 1726, 1752, 1767, 1810, 1814], "ζ = 1/2": [47, 47, 75, 120, 120, 133, 158, 166, 166, 183, 198, 198, 406, 406, 497, 537, 546, 546, 749, 749, 767, 804, 808, 858, 858, 867, 902, 950, 1713, 1713, 1734, 1734, 1754, 1765, 1811, 1814], "ζ = 1": [80, 80, 103, 103, 138, 138, 145, 145, 159, 159, 198, 198, 440, 440, 494, 494, 520, 520, 761, 761, 780, 780, 839, 839, 861, 861, 929, 929, 1710, 1710, 1739, 1739, 1759, 1759, 1813, 1813]}}, "density_of_states": {"bin_width_cm-1": 100, "percent_of_modes": [4, 27, 2, 0, 7, 9, 2, 8, 13, 5, 0, 0, 0, 0, 0, 0, 1, 16, 6]}, "mean_frequency_cm-1": 750, "mean_frequency_by_element_cm-1": {"Na": 136, "Al": 247, "H": 1029}, "debye_temperature_of_the_mean_frequency_K": 1439, "widest_gap_cm-1": 731, "branch_groups": [{"branches": 12, "range_cm-1": [0, 213], "kinetic_energy_percent": {"Na": 50, "Al": 45}}, {"branches": 16, "range_cm-1": [385, 958], "kinetic_energy_percent": {"H": 98}}, {"branches": 6, "range_cm-1": [1689, 1800], "kinetic_energy_percent": {"H": 96}}, {"branches": 2, "range_cm-1": [1810, 1821], "kinetic_energy_percent": {"H": 100}}], "zero_point_energy_meV_per_atom": 139.5, "vibrational_free_energy_meV_per_atom": {"50 K": 139, "100 K": 138, "200 K": 131, "298 K": 119, "600 K": 57, "1000 K": -69}, "vibrational_entropy_J_per_K_mol_atoms": {"50 K": 1.0, "100 K": 4.0, "200 K": 9.5, "298 K": 14.0, "600 K": 24.9, "1000 K": 35.3}, "isochoric_heat_capacity_J_per_K_mol_atoms": {"50 K": 2.6, "100 K": 6.0, "200 K": 9.8, "298 K": 12.8, "600 K": 18.5, "1000 K": 21.8}, "isochoric_specific_heat_at_298_K_J_per_g_K": 1.43, "mean_on_site_force_constant_N_per_m": {"Na": 29, "Al": 263, "H": 79}, "rms_displacement_along_one_axis_at_298_K_Å": {"Na": 0.155, "Al": 0.126, "H": 0.186}, "rms_displacement_along_one_axis_at_0_K_Å": {"Na": 0.077, "Al": 0.064, "H": 0.151}, "rms_displacement_by_axis_at_298_K_Å": {"Na": {"c": 0.151, "perpendicular to c": 0.157}, "Al": {"c": 0.139, "perpendicular to c": 0.12}, "H": {"c": 0.19, "perpendicular to c": 0.184}}}, "measured": ["Measured: heat capacity 85.5 J/(mol K).", "Measured: highest zone-centre phonon 1762 cm⁻¹ (Raman).", "Measured: standard entropy 124 J/(mol K) (298.15 K).", "Measured: standard entropy 124 J/(mol K), or 20.7 J/(K·mol of atoms) (298.15 K)."], "ground_state": {"method": "r²SCAN", "program": "dft", "energy_above_hull_meV_per_atom": 0, "magnetic_order": "none"}, "notes_on_the_results": {"notes": ["The optical frequencies at Γ are without the shift of the longitudinal modes, which takes none above the highest.", "The zone's boundary is listed only where a wave doubles the cell. The softest mode there has 58% of its kinetic energy on Na and 37% on Al, and moves the atoms mostly perpendicular to c. Na moves furthest.", "The remaining notes are on the crystal's structure and ground state.", "Its volume ends 5% smaller than in the measured structure from which it began, which is beyond the usual error.", "Only estimates put some other structures of this formula higher, so one may still be lower. They rest partly on a stored DFT result in the DFT code's r²SCAN, and partly on structures that a learned potential relaxed, and DFT didn't."]}, "run_times": {"this_property": ["r²SCAN single point, 11 runs (12 atoms, 128 k-points): 7 to 13 s each on 4 vCPUs (AMD EPYC), summing to 2.0 min.", "r²SCAN single point, 88 runs: from 5 s (24 atoms, 64 k-points) to 15 s (48 atoms, 32 k-points) on 16 vCPUs (AMD EPYC), summing to 14 min.", "r²SCAN DFPT permittivity and Born charges with their ground state (12 atoms, 75 k-points, further k-points of its own for the field's response): 8 s on 4 vCPUs (Intel Xeon Platinum 8259CL).", "phonopy, phonon spectrum and thermal properties from given force constants (12 atoms): 7 s on 4 vCPUs (AMD EPYC).", "phonopy, phonon density of states from given force constants (12 atoms): 5 s on 4 vCPUs (AMD EPYC).", "phonopy, phonon dispersion from given force constants (12 atoms): 2 s on 4 vCPUs (AMD EPYC).", "Together these used 3.9 vCPU-hours."]}}